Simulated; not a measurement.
{"formula": "Sc5Mg24", "space_group": "I-43m", "property": "relaxed structure and formation energy", "method": {"name": "r²SCAN", "program": "dft", "known_error": "On alloys and other crystals with few anions or none in our tests, it missed measured formation enthalpies by 0.05 eV per atom and volumes by 1.5% on average. Its competing phases and elements may have used any of our builds. Put on one zero, their energies agreed within 0.13 meV per atom in nine of ten, but about one magnetic run in fifty ended in another state."}, "notes": ["A learned potential took the relaxation's first steps, and DFT finished it. No distortion of lower symmetry was looked for, except any that an order of spins or orbitals brings, so the crystal may be unstable against one.", "The hull is built from a list of measured and predicted phases of these elements, in the same method. Most of those were relaxed by a learned potential and then loosely by DFT, which in a few left the potential's cell as it was.", "In our tests the cohesive energies of 22 transition metals missed by 0.4 eV per atom on average, and a compound carries its elements' errors in proportion.", "The states at the Fermi level are averaged over about 0.1 eV.", "A label such as Sc1 counts that element's sites, in the structure's order.", "The formation energy is relative to hcp Sc (ferromagnetic in r²SCAN, unlike the real metal; the moments lower that metal by about 40 meV per Sc atom) and hcp Mg.", "Our list of phases has no other structure of this formula, so none was compared.", "r²SCAN can give a metal moments that are too large, or that the real one lacks, and can choose the wrong order."], "structure": {"cell": {"a": 10.996}, "sites": [["Sc", "2a", 0, 0, 0], ["Sc", "8c", 0.1836, 0.1836, 0.1836], ["Mg", "24g", 0.0903, 0.0903, 0.7201], ["Mg", "24g", 0.1438, 0.1438, 0.4626]], "relaxed_in": "r²SCAN", "before_relaxation": {"source": "a calculated one from the Alexandria database", "space_group": "I-43m", "cell": {"a": 11.02}, "sites": [["Sc", "2a", 0, 0, 0], ["Sc", "8c", 0.1846, 0.1846, 0.1846], ["Mg", "24g", 0.0901, 0.0901, 0.7197], ["Mg", "24g", 0.1439, 0.1439, 0.462]]}}, "values": {"formation_energy_eV_per_atom": -0.011, "energy_above_hull_meV_per_atom": 11, "cohesive_energy_eV_per_atom": 2.12, "band_gap_eV": 0.0, "states_at_fermi_level_per_eV_per_atom": 0.6, "unenhanced_sommerfeld_coefficient_mJ_per_K2_per_mol_of_atoms": 1.42, "density_g_per_cm3": 2.02, "volume_Å3_per_atom": 22.92, "magnetic_order": "ferromagnetic", "kind_of_order_is_decided_in_this_method": true, "net_moment_μB_per_formula_unit": 1.76, "dimensions_of_bonding": 3, "is_polar": false, "nearest_neighbours_Å": {"Mg–Mg": 2.81, "Sc–Mg": 3.13}, "neighbours": {"Sc1": "12 Mg at 3.38 Å and 4 Sc at 3.50 Å", "Sc2": "15 Mg at 3.13 to 3.62 Å and 1 Sc at 3.50 Å", "Mg1": "8 Mg at 2.81 to 3.32 Å and 4 Sc (2 at 3.35, 1 at 3.38 and 1 at 3.54 Å) [distorted icosahedron]", "Mg2": "11 Mg at 2.95 to 3.32 Å and 2 Sc at 3.13 and 3.62 Å"}, "lowest_mixture_of_other_formulas": [{"formula": "ScMg7", "space_group": "I4/mmm", "share_of_atoms": 0.621, "formation_energy_eV_per_atom": -0.017, "structure_is_from": "Alexandria"}, {"formula": "ScMg3", "space_group": "P6_3/mmc", "share_of_atoms": 0.379, "formation_energy_eV_per_atom": -0.033, "structure_is_from": "the Materials Project"}], "energy_above_that_mixture_meV_per_atom": 11}, "notes_on_the_results": {"notes": ["The relaxed crystal is itself among the listed phases, one built by analogy with a form of Lu₅Mg₂₄."]}, "run_times": {"relaxation_and_ground_state": ["The learned potential PET-MAD, first guess at the structure, which DFT may not use (29 atoms): 13 s on 4 vCPUs (AMD EPYC).", "r²SCAN single point, 2 runs (29 atoms): 41 s (4×4×4 k-mesh, light settings) and 57 s (3×3×3 k-mesh, spin-polarised) on 4 vCPUs (Intel Xeon).", "r²SCAN single point, 8 runs (spin-polarised): from 10 s (29 atoms, 4×4×4 k-mesh, light settings) to 5.4 min (116 atoms, 64 k-points) on 16 vCPUs, summing to 19 min.", "r²SCAN relaxation (29 atoms, 4×4×4 k-mesh, spin-polarised, 4 steps): 21 s on 16 vCPUs (AMD EPYC).", "r²SCAN single point with band energies (29 atoms, 256 k-points, bands at 32 k-points, spin-polarised): 49 s on 16 vCPUs (AMD EPYC).", "Together these used 5.6 vCPU-hours."]}}